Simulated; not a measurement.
{"formula": "Sr4SbAsN", "space_group": "Cmcm", "property": "electric field gradients and quadrupole couplings", "method": {"name": "r²SCAN+rVV10", "program": "dft", "known_error": "In our tests on 74 crystals, none a known magnet or with a U, 83 quadrupole couplings lay typically 10% from the measured ones, but small ones can be far off, and in four salts with nearly degenerate d orbitals Fe's Mössbauer splittings were mostly 1.6 to 3 times too large."}, "notes": ["The gradients are for atoms at rest. Vzz is the tensor's principal value of largest size. A coupling is the size of eQVzz/h, for the isotope's tabulated quadrupole moment Q (Stone, IAEA, INDC(NDS)-0833, 2021). A site's number counts its element's sites in the structure's order.", "Spin–orbit coupling is left out, which can move the gradients at and beside Sb. In our tests it moved some heavy elements' by next to nothing, and Bi's in Bi₂Se₃ by over half.", "The gradients are those of the magnetic state, whose order, uneven filling of the orbitals or slight distortion can give a site a gradient or an asymmetry that the structure's symmetry forbids. Where it makes a site's atoms differ, the largest is given. An NQR line leaves out the hyperfine field of that order, which would split it.", "The remaining notes are on the crystal's structure and ground state.", "r²SCAN+rVV10 can give a metal moments that are too large, or that the real one lacks, and can choose the wrong order."], "caution": "Some of these results are doubtful; see the notes after them.", "structure": {"cell": {"a": 7.024, "b": 16.644, "c": 7.036}, "sites": [["Sr", "4c", 0, 0.0779, 0.25], ["Sr", "4c", 0, 0.4133, 0.25], ["Sr", "8d", 0.25, 0.25, 0], ["Sb", "4c", 0, 0.6097, 0.25], ["As", "4c", 0, 0.884, 0.25], ["N", "4c", 0, 0.2502, 0.25]], "relaxed_in": "r²SCAN+rVV10", "starting_structure": "a calculated one from the Alexandria database"}, "values": {"sites": {"Sr1": {"Vzz_1e21_V_per_m2": -5.52, "asymmetry": 0.37, "isotope": "87Sr", "quadrupole_coupling_size_MHz": 40.7, "highest_NQR_line_MHz": 6.71}, "Sr2": {"Vzz_1e21_V_per_m2": -7.45, "asymmetry": 0.24, "isotope": "87Sr", "quadrupole_coupling_size_MHz": 54.9, "highest_NQR_line_MHz": 9.11}, "Sr3": {"Vzz_1e21_V_per_m2": -13.1, "asymmetry": 0.02, "isotope": "87Sr", "quadrupole_coupling_size_MHz": 96.9, "highest_NQR_line_MHz": 16.1}, "Sb": {"Vzz_1e21_V_per_m2": -2.13, "asymmetry": 0.35, "isotope": "121Sb", "quadrupole_coupling_size_MHz": 27.9, "highest_NQR_line_MHz": 8.18}, "As": {"Vzz_1e21_V_per_m2": -1.97, "asymmetry": 0.22, "Vzz_axis": "along b (towards a neighbouring Sr)", "isotope": "75As", "quadrupole_coupling_size_MHz": 14.8, "highest_NQR_line_MHz": 7.48}, "N": {"Vzz_1e21_V_per_m2": null}}}, "ground_state": {"method": "r²SCAN+rVV10", "program": "dft", "energy_above_hull_meV_per_atom": 99, "magnetic_order": "ferromagnetic", "kind_of_order_is_decided_in_this_method": false}, "notes_on_the_results": {"notes": ["In 10²¹ V/m², Vzz comes out as +0.1 (asymmetry 0.11) at N. That isn't given as a value, since it changes much with the k-points.", "At As, a coarser mesh of k-points changes the gradient by 6%.", "By Löwdin's projections, As's p orbital along the axis of Vzz holds 1.34 electrons, and the two across it 1.33 each on average. These counts move charge from anions to cations, so they compare only between sites with like neighbours, and to about 0.03 electron. In our tests an imbalance of under 0.2 electron followed the gradient poorly.", "At Sr1, Sr2, Sr3 and Sb, a coarser mesh of k-points may change the gradient by up to a quarter, or by 0.04 × 10²¹ V/m² where it is small.", "The remaining notes are on the crystal's structure and ground state.", "The magnetic order is undecided, since the lowest states are too close to rank with confidence."]}, "run_times": {"this_property": ["r²SCAN+rVV10 single point with electric field gradients, 2 runs (14 atoms, spin-polarised): 31 s (200 k-points) and 55 s (480 k-points) on 16 vCPUs (AMD EPYC).", "r²SCAN+rVV10 single point (14 atoms, 300 k-points, spin-polarised): 72 s on 16 vCPUs (Intel Xeon).", "Together these used 42 vCPU-minutes."]}}